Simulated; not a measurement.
{"formula": "NaPaCl5", "space_group": "C2/c", "property": "Bader charges", "method": {"name": "r²SCAN+rVV10, with Bader's analysis of the density", "program": "our DFT code", "known_error": "In our tests on over 100 crystals, our DFT code's and VASP's mean charges of an element differed by 0.01 e in the median, and by about 0.3 e at most, in perchlorates, where our DFT code's match a calculation with all the electrons."}, "notes": ["A Bader charge is not an oxidation state: in a salt it's usually smaller, and in an alloy it also counts how the atoms share the space.", "Our own script averages the atoms' charges, and gives any maximum of the density on a bond between two like atoms of a non-metal or metalloid to those atoms.", "The values leave out spin–orbit coupling.", "The remaining notes are on the crystal's structure and ground state.", "Few compounds of Pa have been made, so a missing competing phase is likelier than usual.", "A partly filled 5f shell has several states in r²SCAN, and a calculation can end in one that is up to 0.1 eV per atom above the lowest, with another gap and another ranking of the magnetic orders.", "r²SCAN puts the filled 5f levels of protactinium too high and the empty ones too low, so the real gap may be much wider than r²SCAN's, as it was by 1.5 to 2 eV in our tests of three dioxides.", "With spin–orbit coupling a gap in r²SCAN+rVV10 is usually too narrow, so it needn't be nearer the real one than the gap without.", "r²SCAN+rVV10 can choose the wrong magnetic order, or give one to a crystal that really has none."], "caution": "The crystal's structure or ground state is in some doubt; see the notes after the results.", "values": {"mean_charges_e": {"Na": 0.9, "Pa": 2.5, "Cl": -0.68}, "mean_basin_volumes_Å3": {"Na": 10.2, "Pa": 19.8, "Cl": 35.5}}, "structure": {"cell": {"a": 11.465, "b": 8.058, "c": 10.402, "beta": 116.22}, "sites": [["Na", "4e", 0, 0.4808, 0.25], ["Pa", "4a", 0, 0, 0], ["Cl", "4e", 0, 0.1129, 0.25], ["Cl", "8f", 0.0729, 0.2998, 0.9731], ["Cl", "8f", 0.2397, 0.0935, 0.6446]], "relaxed_in": "r²SCAN+rVV10", "starting_structure": "a calculated one from the Alexandria database"}, "ground_state": {"method": "r²SCAN+rVV10", "program": "our DFT code", "energy_above_hull_meV_per_atom": 72, "magnetic_order": "antiferromagnetic", "kind_of_order_is_decided_in_this_method": false}, "notes_on_the_results": {"notes": ["The basins leave out 4% of the cell, where the density is under 0.001 electrons per bohr³.", "The remaining notes are on the crystal's structure and ground state.", "The ground state's moments on protactinium are the spins alone, without the orbital moments that spin–orbit coupling brings. The real moments on protactinium, and their order, may be quite different, or they may vanish.", "The magnetic order is undecided, since the lowest states are too close to rank with confidence.", "The gap depends on the order: in r²SCAN+rVV10 and on the same k-points, another state, with a net moment of 1.0 μB per formula unit, has a gap that is 0.12 eV narrower."]}, "run_times": {"this_property": ["Our DFT code, r²SCAN+rVV10 single point with Bader charges (14 atoms, 98 k-points, spin-polarised): 2.0 min on 16 vCPUs (Intel Xeon)."]}}